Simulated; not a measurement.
{"formula": "RbTlNpBr6", "space_group": "P-31c", "property": "relaxed structure and formation energy", "method": {"name": "r²SCAN+rVV10", "program": "dft", "known_error": "On compounds of Pa to Cm in our tests, with or without rVV10, it missed over 50 measured formation enthalpies by 0.07 to 0.08 eV per atom and 147 volumes by 2.2% on average."}, "notes": ["A learned potential took the relaxation's first steps, and DFT finished it. No distortion of lower symmetry was looked for, except any that an order of spins or orbitals brings, so the crystal may be unstable against one.", "The hull is built from a list of measured and predicted phases of these elements, in the same method. Most of those were relaxed by a learned potential and then loosely by DFT, which in a few left the potential's cell as it was.", "In our tests the cohesive energies of Th to Cm missed by up to 1 eV per atom.", "Without spin–orbit coupling, which lowers free atoms of Tl, Pb, Bi and Po, the cohesive energy is too high.", "The formation energy is relative to bcc Rb, hcp Tl, α-Np and solid Br₂.", "Our list of phases has no other structure of this formula, so none was compared.", "A partly filled 5f shell has several states in r²SCAN, and a calculation can end in one that is up to 0.1 eV per atom above the lowest, with another gap and another ranking of the magnetic orders.", "The moments on neptunium are the spins alone, without the orbital moment, which opposes the spin and is usually as large or larger. The real moments on neptunium, and their order, may be quite different, or they may vanish.", "Neptunium has no stable isotope, so this crystal is radioactive.", "r²SCAN+rVV10 can choose the wrong magnetic order, or give one to a crystal that really has none."], "caution": "Some of these results are doubtful; see the notes after them.", "values": {"formation_energy_eV_per_atom": -1.567, "energy_above_hull_meV_per_atom": 59, "cohesive_energy_eV_per_atom": 3.46, "band_gap_eV": 1.56, "gap_is_direct": false, "least_direct_gap_eV": 1.58, "density_g_per_cm3": 4.75, "volume_Å3_per_atom": 39.09, "magnetic_order": "ferromagnetic", "kind_of_order_is_decided_in_this_method": false, "net_moment_μB_per_formula_unit": 3.0, "dimensions_of_bonding": 3, "is_polar": false, "nearest_neighbours_Å": {"Np–Br": 2.77, "Tl–Br": 3.29, "Rb–Br": 3.41}, "neighbours": {"Rb": "6 Br at 3.41 Å [RbBr₆ octahedron, angles 71 to 100°]", "Tl": "6 Br at 3.29 Å [TlBr₆ octahedron, angles 78 to 102°]", "Np": "6 Br at 2.77 Å [NpBr₆ octahedron]", "Br": "1 Np at 2.77 Å, 1 Tl at 3.29 Å and 1 Rb at 3.41 Å"}, "lowest_mixture_of_other_formulas": [{"formula": "Rb2NpBr6", "space_group": "P4/mnc", "share_of_atoms": 0.5, "formation_energy_eV_per_atom": -1.873, "structure_is_by_analogy": true}, {"formula": "Tl2NpBr6", "space_group": "P2_1/c", "share_of_atoms": 0.5, "formation_energy_eV_per_atom": -1.379, "structure_is_from": "Alexandria"}], "energy_above_that_mixture_meV_per_atom": 59}, "structure": {"cell": {"a": 8.19, "c": 12.115}, "sites": [["Rb", "2c", "1/3", "2/3", 0.25], ["Tl", "2b", 0, 0, 0], ["Np", "2d", "2/3", "1/3", 0.25], ["Br", "12i", 0.0596, 0.3863, 0.6194]], "relaxed_in": "r²SCAN+rVV10", "before_relaxation": {"source": "a calculated one from the Alexandria database", "space_group": "P-31c", "cell": {"a": 8.288, "c": 12.888}, "sites": [["Rb", "2c", "1/3", "2/3", 0.25], ["Tl", "2b", 0, 0, 0], ["Np", "2d", "2/3", "1/3", 0.25], ["Br", "12i", 0.063, 0.3884, 0.6255]]}}, "notes_on_the_results": {"notes": ["Through its 6 Br, Tl shares corners with 6 Np. Through its 6 Br, Np shares corners with 6 Tl. That count leaves out Rb.", "The magnetic order is undecided, since the lowest states are too close to rank with confidence. The spins lie 7.7 Å or more apart and hardly couple, so they would be paramagnetic at all but the lowest temperatures.", "The band gap is indirect, from a point near k = (0.67, −0.33, 0.19) to a point near k = (0.33, 0.33, 0.44). At their nearest, the two edges' k-points lie 0.19 Å⁻¹ apart. Both edges of the gap belong to the majority spin. The least direct gap within one spin lies at a point near k = (0.6, −0.3, 0.25). r²SCAN puts the filled 5f levels of neptunium too high and the empty ones too low, so the real gap may be much wider than r²SCAN's, as it was by 1.5 to 2 eV in our tests of three dioxides. The calculation leaves out spin–orbit coupling, which may narrow its gap. In our tests on 202 insulators with thallium, it took 0.15 eV off the gap in the median, and up to 1.0. Here k is in the reciprocal axes of the conventional cell.", "Its bands and formation energy have no values with spin–orbit coupling, since the further runs for that didn't find the crystal's gap again, even without the coupling. In r²SCAN+rVV10 their gaps are 1.41 eV with it and 1.35 eV without it, on their own k-mesh."]}, "run_times": {"relaxation_and_ground_state": ["The learned potential PET-OMat, first guess at the structure, which DFT may not use (18 atoms): 10 s on 4 vCPUs (Intel Xeon).", "r²SCAN+rVV10 single point, 5 runs (18 atoms, spin-polarised): from 81 s (24 k-points, light settings) to 2.3 min (18 k-points) on 4 vCPUs (Intel Xeon), summing to 8.8 min.", "r²SCAN+rVV10 single point, 11 runs (spin-polarised): from 24 s (18 atoms, 18 k-points, light settings) to 8.7 min (18 atoms, 60 k-points) on 16 vCPUs, summing to 17 min.", "r²SCAN+rVV10 relaxation, 6 runs (spin-polarised): from 74 s (18 atoms, 75 k-points, 2 steps) to 7.5 min (36 atoms, 12 k-points, 8 steps) on 16 vCPUs, summing to 23 min.", "r²SCAN+rVV10 single point with band energies, 3 runs (18 atoms, spin-polarised): from 40 s (12 k-points, bands at 18 k-points) to 3.7 min (60 k-points, bands at 64 k-points) on 16 vCPUs, summing to 7.9 min.", "r²SCAN+rVV10+SOC single point with band energies, 2 runs (18 atoms, 12 k-points): 2.2 min (bands at 18 k-points) and 13 min (with a search for the band edges over many further k-points) on 16 vCPUs (AMD EPYC).", "Together these used 18 vCPU-hours."]}}